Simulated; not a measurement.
{"formula": "CdBeTe2", "space_group": "I-42d", "property": "point defect", "of": {"defect": "Te on Cd's site"}, "method": {"name": "r²SCAN+rVV10 supercell at one k-point, searched from several starting structures in PBEsol, corrected for its size, and set against HSE06's band edges", "program": "VASP 6.6.1, with our DFT code for the band edges and the permittivity, and pydefect 0.10.1 for the correction"}, "notes": ["Charges from +4 to −2 were calculated, in a supercell of 48 atoms whose images lie 11.4 Å apart. There, at one mean-value k-point, away from Γ, VASP relaxed 23 defect structures with PBEsol, and then, with r²SCAN+rVV10, the best at each charge that the defect held. A relaxation stops, often at its first step in the second functional, once it is predicted to gain under 4 meV more in the first or 8 meV in the second, and that gain is counted. One that runs out of steps may have up to 50 meV left. The size correction (after Kumagai and Oba) uses a static permittivity of 9.6 to 10.0 by axis.", "The remaining notes are on the crystal's structure and ground state.", "The gap in r²SCAN+rVV10 is typically 20 to 30% too narrow, by our tests.", "With spin–orbit coupling a gap in r²SCAN+rVV10 is usually too narrow, so it needn't be nearer the real one than the gap without."], "caution": "Some of these results are doubtful; see the notes after them.", "structure": {"cell": {"a": 6.141, "c": 11.774}, "sites": [["Cd", "4a", 0, 0, 0], ["Be", "4b", 0, 0, 0.5], ["Te", "8d", 0.3002, 0.25, 0.125]], "relaxed_in": "r²SCAN+rVV10", "starting_structure": "a calculated one from the Alexandria database"}, "values": {"host_band_gap_eV": 2.73, "stable_charges": [2, 1, 0, -1, -2], "transition_levels": [{"charges": "+2/+1", "above_valence_band_eV": 0.1, "below_conduction_band_eV": 2.63}, {"charges": "+1/0", "above_valence_band_eV": 0.57, "below_conduction_band_eV": 2.16}, {"charges": "0/-1", "above_valence_band_eV": 1.53, "below_conduction_band_eV": 1.2}, {"charges": "-1/-2", "above_valence_band_eV": 1.91, "below_conduction_band_eV": 0.82}], "formation_energy_with_fermi_level_at_valence_band_top_eV": {"+2": 0.88, "+1": 0.98, "0": 1.56, "-1": 3.09, "-2": 4.99}, "formation_energy_with_fermi_level_in_mid_gap_eV": 1.56, "growth_for_these_energies": {"favours_the_defect": "most", "chemical_potentials_from_elements_at_0_K_eV": {"Te": 0.0, "Cd": -1.03}, "in_equilibrium_with": ["the phases into which the crystal would decompose, in its place", "elemental Te", "solid CdTe from the Materials Project"]}, "opposite_growth": {"chemical_potentials_from_elements_at_0_K_eV": {"Te": -0.92, "Cd": -0.11}, "in_equilibrium_with": ["the phases into which the crystal would decompose, in its place", "elemental Be", "solid BeTe from the Materials Project", "solid CdTe from the Materials Project"], "adds_to_formation_energy_eV": 1.84}, "unpaired_electrons": {"+2": 0, "+1": 1, "0": 0, "-1": 1, "-2": 0}, "capture_of_a_carrier": {"charge_before": -1, "captures": "hole", "zero_phonon_line_eV": 1.53, "relaxation_energy_eV": 0.67, "mean_phonon_energy_meV": 15, "huang_rhys_factor": null, "classical_barrier_to_nonradiative_capture_eV": 0.28, "emission_peak_if_radiative_eV": 0.87, "emission_width_at_300_K_eV": 0.44}}, "ground_state": {"method": "r²SCAN+rVV10", "program": "our DFT code", "energy_above_hull_meV_per_atom": 18, "magnetic_order": "none"}, "notes_on_the_results": {"notes": ["Aligned by the mean electrostatic potential, HSE06's valence-band top lies 0.25 eV below r²SCAN+rVV10's, and its conduction-band bottom 0.19 eV above r²SCAN+rVV10's, whose gap is 2.29 eV with the supercell's settings. These values leave out spin–orbit coupling, which narrows the ground state's gap by 0.26 eV. Unless it is said below, a deep level stays put while those edges move, so its depth changes by that edge's shift.", "At a charge of +2, it has 4 Te at 2.95 to 3.02 Å, where Cd had 4 Te at 2.81 Å. At a charge of +1, with one unpaired electron and 83% of the atoms' spin on two Te, it has 4 Te at 2.89 to 3.35 Å, where Cd had 4 Te at 2.81 Å, and lies 0.5 Å off the site. At a charge of 0, it has 3 Te at 2.85 to 2.96 Å, where Cd had 4 Te at 2.81 Å (of which 1 Te is now 3.67 Å away), and lies 0.9 Å off the site. At a charge of −1, with one unpaired electron and 82% of the atoms' spin on two Te, it has 3 Te at 2.85 to 3.25 Å and 1 Cd at 3.08 Å, where Cd had 4 Te at 2.81 Å (of which 1 Te is now 3.64 Å away), and lies 1.1 Å off the site, and one Te atom has moved 0.7 Å away from the defect's site. At a charge of −2, it has 2 Te at 2.82 to 2.97 Å, 1 Cd at 2.87 Å and 1 Be at 3.38 Å, where Cd had 4 Te at 2.81 Å (of which 2 Te are now 3.60 Å away), and lies 1.3 Å off the site, and one Te atom has moved 0.8 Å away from the defect's site.", "These energies put the crystal 18 meV per atom above its competing phases of other formulas, which is within the functional's error, so it is taken as level with them, which narrows the chemical potentials' range or fixes them.", "At a charge of −1 the defect can capture a hole from the valence-band top, which frees 1.53 eV. The atoms then move, by 16.5 amu^½ Å in mass-weighted distance, and give 0.67 eV to phonons, so the emission peaks at 0.87 eV. Of that relaxation, 0.06 eV is the correction for the cell's size, mostly for the ions' polarisation beyond it. The motion and its forces are only those within the cell. By the forces that set off that motion, the phonons' mean energy is 15 meV, and so the Huang–Rhys factor is 44. That makes the band 0.23 eV wide at half its height in the cold, and 0.44 eV at 300 K. The two states' parabolas cross 0.28 eV up, which is the classical barrier to capture without light. Any error in HSE06's gap passes into these energies. Stiff modes rule the phonons' mean energy, and far softer ones the atoms' motion, so that Huang–Rhys factor can't be trusted. In our tests in GaN, this method's emission peaks were 0.15 to 0.9 eV too low.", "That near the valence-band top, and at so high a charge, (+2/+1) may not lie in the gap at all, given the error of the correction for the cell's size.", "With the Fermi level less than 0.24 eV below the conduction-band bottom its energy is below zero, so it would form until it had pushed the Fermi level back.", "The level (+2/+1) lies inside r²SCAN's own valence band, and would leave the gap if it moved with that edge to HSE06's. Only the nearest neighbours are listed, so longer bonds may be left out. HSE06 often makes so wide a gap too narrow, by a few tenths of an eV or, in the widest, by over 2 eV, so levels may lie further from one edge or both than is given, and one just inside the true gap may be missed. The edges' error also passes into the formation energies of charged states, and of those with a shallow or localised carrier."], "on_the_method": {"known_error": "This sort of defect wasn't checked systematically, but donors' levels deeper than 0.1 eV were 0.4 eV from measured ones on average, and anion vacancies' 0.6 eV; formation energies were 0.5 eV off for Schottky and Frenkel pairs, nearly all in halides, and a like calculation of neutral oxygen vacancies was 0.8 eV off."}}, "run_times": {"this_property": ["Our DFT code, r²SCAN single point, 2 runs (8 atoms): 7 s (75 k-points) and 13 s (200 k-points) on 4 vCPUs (AMD EPYC).", "Our DFT code, r²SCAN single point with band energies, 3 runs (8 atoms, 75 k-points): from 10 s (bands at 9 k-points) to 19 s (bands at 49 k-points) on 4 vCPUs (AMD EPYC), summing to 39 s.", "Our DFT code, HSE06 single point with band energies (8 atoms, 75 k-points, bands at 3 k-points): 84 s on 16 vCPUs (AMD EPYC).", "Our DFT code, r²SCAN single point with band energies (8 atoms, 5×5×5 k-mesh, bands at 4 k-points): 8 s on 4 vCPUs (AMD EPYC).", "Our DFT code, r²SCAN DFPT Γ-point phonons, permittivity and Born charges with their ground state (8 atoms, 75 k-points, further k-points of its own for the field's response): 38 s on 16 vCPUs (AMD EPYC).", "pydefect, finite-size charge corrections, 24 runs: 2 to 3 s each on 4 vCPUs (Intel Xeon), summing to 50 s.", "Its runs, timed or not, include those on the perfect crystal, and any on an element, but not those behind its hull of competing phases."]}}